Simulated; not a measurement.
{"formula": "Hf2Fe3Ga4", "space_group": "Fmmm", "property": "relaxed structure and formation energy", "method": {"name": "r²SCAN", "program": "dft", "known_error": "On magnetic metals in our tests, it missed measured formation enthalpies by 0.08 eV per atom and volumes by 2% on average. Its competing phases and elements may have used any of our builds. Put on one zero, their energies agreed within 0.13 meV per atom in nine of ten, but about one magnetic run in fifty ended in another state."}, "notes": ["A learned potential took the relaxation's first steps, and DFT finished it. No distortion of lower symmetry was looked for, except any that an order of spins or orbitals brings, so the crystal may be unstable against one.", "The values with spin–orbit coupling rest on a further run, with no atom moved and the spins started along c. All the others leave it out.", "The hull is built from a list of measured and predicted phases of these elements, in the same method. Most of those were relaxed by a learned potential and then loosely by DFT, which in a few left the potential's cell as it was.", "In our tests the cohesive energies of 22 transition metals missed by 0.4 eV per atom on average, and a compound carries its elements' errors in proportion.", "The states at the Fermi level are averaged over about 0.1 eV.", "A label such as Fe1 counts that element's sites, in the structure's order.", "The formation energy is relative to hcp Hf, ferromagnetic bcc Fe and α-Ga.", "Our list of phases has no other structure of this formula, so none was compared.", "r²SCAN puts the magnetic metals Cr, Fe and Co too low in energy beside many of their compounds, so one that has been made can seem unstable, most of all where that element is among its competing phases. In our tests, the formation energies of CoSb, Co₂P, Zr₂Co, HfCo₂, FeGe, FeSi and Cr₃Si lay about 0.1 to 0.2 eV per atom above measured ones, but those of Pt's alloys with Cr or Fe (CrPt₃, FePt, FePt₃ and Fe₃Pt) lay about as far below.", "r²SCAN can give a metal moments that are too large, or that the real one lacks, and can choose the wrong order."], "values": {"formation_energy_eV_per_atom": -0.346, "energy_above_hull_meV_per_atom": 21, "cohesive_energy_eV_per_atom": 4.58, "band_gap_eV": 0.0, "states_at_fermi_level_per_eV_per_atom": 0.34, "unenhanced_sommerfeld_coefficient_mJ_per_K2_per_mol_of_atoms": 0.79, "density_g_per_cm3": 9.92, "volume_Å3_per_atom": 14.94, "magnetic_order": "ferromagnetic", "kind_of_order_is_decided_in_this_method": true, "net_moment_μB_per_formula_unit": 5.16, "formation_energy_with_spin_orbit_eV_per_atom": -0.347, "band_gap_with_spin_orbit_eV": 0.0, "states_at_fermi_level_with_spin_orbit_per_eV_per_atom": 0.34, "dimensions_of_bonding": 3, "is_polar": false, "nearest_neighbours_Å": {"Fe–Fe": 2.5, "Ga–Ga": 2.5, "Hf–Ga": 2.93}, "neighbours": {"Hf": "8 Ga (2 at 2.93, 4 at 2.94 and 2 at 2.96 Å), 6 Fe (4 at 2.93 and 2 at 2.95 Å) and 1 Hf at 3.07 Å", "Fe1": "4 Fe at 2.50 Å, 4 Ga at 2.53 Å and 4 Hf at 2.95 Å [icosahedron]", "Fe2": "4 Fe (2 at 2.50 and 2 at 2.51 Å), 4 Ga at 2.56 Å and 4 Hf at 2.93 Å [icosahedron]", "Ga": "6 Ga (1 at 2.50 and 5 at 2.82 to 3.22 Å), 3 Fe (1 at 2.53 and 2 at 2.56 Å) and 4 Hf (1 at 2.93, 2 at 2.94 and 1 at 2.96 Å)"}, "lowest_mixture_of_other_formulas": [{"formula": "Hf2Ga3", "space_group": "Fdd2", "share_of_atoms": 0.556, "formation_energy_eV_per_atom": -0.561, "structure_is_from": "the Materials Project"}, {"formula": "Fe3Ga", "space_group": "Pm-3m", "share_of_atoms": 0.444, "formation_energy_eV_per_atom": -0.126, "structure_is_from": "the Materials Project"}], "energy_above_that_mixture_meV_per_atom": 21}, "structure": {"cell": {"a": 5.027, "b": 8.627, "c": 12.401}, "sites": [["Hf", "8i", 0, 0, 0.3761], ["Fe", "4a", 0, 0, 0], ["Fe", "8e", 0.25, 0.25, 0], ["Ga", "16m", 0, 0.1634, 0.1691]], "relaxed_in": "r²SCAN", "before_relaxation": {"source": "a calculated one from the Alexandria database", "space_group": "Fmmm", "cell": {"a": 5.034, "b": 8.677, "c": 12.426}, "sites": [["Hf", "8i", 0, 0, 0.3784], ["Fe", "4a", 0, 0, 0], ["Fe", "8e", 0.25, 0.25, 0], ["Ga", "16m", 0, 0.1628, 0.1678]]}}, "notes_on_the_results": {"notes": ["The relaxed crystal is itself among the listed phases, one from Alexandria."]}, "run_times": {"relaxation_and_ground_state": ["The learned potential PET-OMat, first guess at the structure, which DFT may not use (9 atoms): 10 s on 4 vCPUs (AMD EPYC).", "r²SCAN single point, 4 runs (9 atoms, spin-polarised): from 25 s (75 k-points) to 66 s (384 k-points, light settings) on 4 vCPUs (AMD EPYC), summing to 3.5 min.", "r²SCAN relaxation, 5 runs (spin-polarised): from 21 s (9 atoms, 300 k-points, 6 steps) to 1.9 min (36 atoms, 168 k-points, 4 steps) on 16 vCPUs (AMD EPYC), summing to 3.9 min.", "r²SCAN single point, 4 runs (9 atoms, light settings): from 15 s (384 k-points) to 26 s (384 k-points, spin-polarised) on 4 vCPUs (AMD EPYC), summing to 83 s.", "r²SCAN single point, 17 runs (spin-polarised): from 10 s (18 atoms, 192 k-points, light settings) to 72 s (36 atoms, 168 k-points) on 16 vCPUs, summing to 6.0 min.", "r²SCAN single point with band energies (9 atoms, 672 k-points, bands at 273 k-points, spin-polarised): 29 s on 16 vCPUs (AMD EPYC).", "r²SCAN single point with density of states (9 atoms, 135 k-points, 1,080-point k-mesh for the density of states, spin-polarised): 14 s on 16 vCPUs (AMD EPYC).", "r²SCAN+SOC single point with density of states (9 atoms, 135 k-points, 1,080-point k-mesh for the density of states): 39 s on 16 vCPUs (AMD EPYC).", "Together these used 3.3 vCPU-hours."]}}